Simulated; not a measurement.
{"formula": "Cu5SnAs", "space_group": "P4/mmm", "property": "plasma frequency and Fermi velocity", "method": {"name": "r²SCAN", "program": "The DFT code and BoltzTraP2 26.3.1", "known_error": "In our tests on 28 metals, its plasma frequencies missed the measured ones by 13% in the median and were mostly too high, most of all in the magnets Fe and FeSn, at 1.7 and 2.6 times the measured."}, "notes": ["BoltzTraP2 interpolated the bands from 196 irreducible k-points. The sums over the Fermi surface are at 300 K, without spin–orbit coupling. The plasma frequency is Drude's, unscreened. All electrons are taken to have one mean free path λ, which isn't calculated. Correlations that make electrons heavier are left out.", "The remaining notes are on the crystal's structure and ground state.", "r²SCAN puts grey tin, the reference for Sn, about 0.1 eV per atom too far below white tin, the metal (against the real difference in Mehl et al., arXiv:2010.07168). So a metal's formation energy can be about 0.1 eV too high for each Sn atom, as our fit to measured intermetallics also finds, with a wide scatter. That changes its energy above the hull only where elemental Sn is a competing phase."], "values": {"plasma_frequency_eV": 5.83, "rms_fermi_velocity_1e5_m_per_s": 8.55, "resistivity_times_mean_free_path_1e-16_ohm_m2": 12.9, "lowest_plasma_frequency_eV": 5.56, "highest_plasma_frequency_eV": 5.95, "resistivity_times_mean_free_path_along_best_axis_1e-16_ohm_m2": 12.7, "resistivity_times_mean_free_path_along_worst_axis_1e-16_ohm_m2": 13.4}, "structure": {"cell": {"a": 4.008, "c": 6.342}, "sites": [["Cu", "1a", 0, 0, 0], ["Cu", "4i", 0, 0.5, 0.2805], ["Sn", "1c", 0.5, 0.5, 0], ["As", "1b", 0, 0, 0.5]], "relaxed_in": "r²SCAN", "starting_structure": "a calculated one from the Alexandria database"}, "ground_state": {"method": "r²SCAN", "program": "dft", "energy_above_hull_meV_per_atom": 86, "magnetic_order": "none"}, "notes_on_the_results": {"notes": ["The plasma frequency is 5.95 eV in the ab plane and 5.56 along c, with a root mean square of 5.83. On their own k-mesh, these sums have 0.26 states per eV and atom at the Fermi level.", "The resistivity times λ is 12.7 × 10⁻¹⁶ Ω m² in the ab plane and 13.4 along c, with a harmonic mean of 12.9."]}, "run_times": {"this_property": ["r²SCAN single point with band energies, 2 runs (7 atoms, 400 k-points): 20 s (bands at 75 k-points) and 25 s (bands at 196 k-points) on 4 vCPUs (Intel Xeon).", "r²SCAN single point with band energies (7 atoms, 400 k-points, bands at 320 k-points): 17 s on 16 vCPUs (Intel Xeon).", "BoltzTraP2, band interpolation and Boltzmann transport, 2 runs (7 atoms, 5 bands): 14 s (75 irreducible k-points) and 14 s (196 irreducible k-points) on 4 vCPUs (AMD EPYC).", "Together these used 9.4 vCPU-minutes."]}}